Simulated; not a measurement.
{"property": "segregation of a dopant, solute or vacancy to a planar fault", "host": "Cu", "host_structure": "fcc", "fault": "extrinsic stacking fault on (1 1 1)", "guest": "Ge on a site of Cu", "series": ["Guests on sites of Cu at the extrinsic stacking fault on (1 1 1) in fcc Cu"], "definition": "A segregation energy is that of the cell with the guest at a site, less that with it at the reference, 12.4 Å from the fault's middle. A negative one means that the fault binds the guest.", "method": "r²SCAN, with plane waves and PAW, in a fixed periodic cell of 156 sites, in which the faults lie 27 Å apart and the guest 8.8 Å from its images. The learned potential PET-MAD, which knows no charge, relaxed 15 starts, with the guest or its neighbours pushed off each site. r²SCAN relaxed every atom, from each ideal site, keeping each start's symmetry. The plane waves faded out smoothly about a cutoff of 450 eV, with Gaussian smearing of 0.2 eV, and energies are taken to zero width. It was relaxed on 4×4×1 k-points, and its energy is on 7×7×2. The DFT code's search for lower electronic states ran on each final structure, on the coarser mesh, and included magnetic ones. PBEsol and RPBE repeated the main sites as single points on r²SCAN's structures, at 360 and 360 eV. The structures were scaled by 0.997 for PBEsol and 1.027 for RPBE, which brings the pure host to that functional's own volume. There is no spin–orbit coupling, and no vibration or temperature. Neighbours are listed out to 3.08 Å, or to 1.22 times the nearest one's distance if that is more.", "known_errors": "No segregation energy has been checked directly. The changes that they imply in an intrinsic fault's energy missed their check against four measured alloys of Cu and Ag, with 5 to 10% of solute: all fell, as measured, but the median error was 75% (8 mJ/m²), and the three of Cu fell too far. Wider or longer cells, or denser k-meshes, moved the energies of ten substitutional solutes in nonmagnetic elemental metals by 0.005 eV (5%) on average, and at most by 0.02. Larger cells weren't tried in compounds. A search with three times the starts and no symmetry changed one of 13 cases drawn at random, none of them an interstitial, by over 0.01 eV. That was Ni in TiN, by 0.06, which can leave its site in several directions. A metal's expansion is an estimate, corrected by the finer mesh's stress and a guessed stiffness, and can differ by 0.05 Å from its relaxed structure's.", "segregation_energy_on_the_site_nearest_the_fault's_middle_eV": {"r2SCAN": -0.093, "PBEsol": -0.1, "RPBE": -0.064}, "agreement": "The methods agree on the sign. They span 0.036, or 42% of their mean size.", "sites": [{"height_ang": 0.0, "segregation_energy_eV": {"r2SCAN": -0.093, "PBEsol": -0.1, "RPBE": -0.064}, "r2SCAN": {"without_the_guest": {"stacking": "cubic", "neighbours_ang": "12 Cu at 2.529", "bader_charge_e": 0.0}, "neighbours_ang": "6 Cu at 2.548, 6 Cu at 2.558", "move_off_the_site_ang": 0.0, "bader_charge_e": -0.04, "segregation_on_the_coarser_mesh_eV": -0.077}}, {"height_ang": -2.07, "segregation_energy_eV": {"r2SCAN": -0.083, "PBEsol": -0.083, "RPBE": -0.06}, "r2SCAN": {"without_the_guest": {"stacking": "hexagonal", "neighbours_ang": "12 Cu at 2.530", "bader_charge_e": 0.0}, "neighbours_ang": "9 Cu at 2.550, 3 Cu at 2.556", "move_off_the_site_ang": 0.0, "bader_charge_e": -0.05, "segregation_on_the_coarser_mesh_eV": -0.069}}, {"height_ang": -4.14, "segregation_energy_eV": {"r2SCAN": -0.049}, "r2SCAN": {"without_the_guest": {"stacking": "cubic", "neighbours_ang": "9 Cu at 2.528, 3 Cu at 2.532", "bader_charge_e": 0.0}, "neighbours_ang": "6 Cu at 2.549, 6 Cu at 2.558", "move_off_the_site_ang": 0.01, "bader_charge_e": -0.04, "segregation_on_the_coarser_mesh_eV": -0.04}}, {"height_ang": -10.33, "segregation_energy_eV": {"r2SCAN": 0.0}, "r2SCAN": {"without_the_guest": {"stacking": "cubic", "neighbours_ang": "12 Cu at 2.528", "bader_charge_e": 0.0}, "neighbours_ang": "6 Cu at 2.549, 6 Cu at 2.557", "move_off_the_site_ang": 0.0, "bader_charge_e": -0.04, "segregation_on_the_coarser_mesh_eV": 0.0}}, {"height_ang": -12.39, "role": "the reference", "stands_at_eV": 0.0, "r2SCAN": {"without_the_guest": {"stacking": "cubic", "neighbours_ang": "12 Cu at 2.528", "bader_charge_e": 0.0}, "neighbours_ang": "6 Cu at 2.549, 6 Cu at 2.557", "move_off_the_site_ang": 0.0, "bader_charge_e": -0.04}}], "change_in_the_fault's_energy_for_each_percent_of_those_sites_mJ_per_m2": {"about": "It's an estimate for dilute guests spread at random, with no segregation. One part sums the energies on the 5 atomic planes of Cu nearest the fault, and is uncertain by about 0.7, from the reference alone. The other is from the fault's own stress, as each per cent changes the lattice by +0.106%, taken as alike along all axes.", "r2SCAN": -10.0, "its_parts": {"from_the_sites": -10.3, "from_the_lattice": 0.3}}, "relaxation_volume_at_the_reference_from_the_cell's_pressure_r2SCAN_ang3": 3.6, "clean_fault_r2SCAN": {"energy_mJ_per_m2": 52.7, "expansion_along_the_normal_ang": 0.01, "volume_for_each_site_ang3": 11.43}, "perfect_crystal_r2SCAN": {"space_group": "Fm-3m (225)", "unstrained_cell_to_which_the_indices_refer": {"a_ang": 3.576, "b_ang": 3.576, "c_ang": 3.576, "alpha": 90.0, "beta": 90.0, "gamma": 90.0}, "bulk_modulus_at_fixed_shape_and_sites_GPa": 162}, "structures_r2SCAN": {"about": "The atoms are those nearest the guest, in Å from it, with z along the fault's normal.", "cell_ang": [[7.585, -4.379, 0.0], [0.0, 8.759, 0.0], [0.0, 0.0, 26.848]], "at_a_height_of_0.0_ang": ["Ge 0.000 0.000 0.000", "Cu 1.274 2.207 0.000", "Cu 2.548 0.000 0.000", "Cu -1.274 -2.207 0.000", "Cu 1.274 -2.207 0.000", "Cu -2.548 0.000 0.000", "Cu -1.274 2.207 0.000", "Cu -1.275 -0.736 -2.091", "Cu 0.000 1.472 -2.091", "Cu -1.275 0.736 2.091", "Cu 1.275 -0.736 -2.091", "Cu 0.000 -1.472 2.091", "Cu 1.275 0.736 2.091", "Cu -2.537 -1.465 2.084", "Cu 2.537 1.465 -2.084", "Cu 2.537 -1.465 2.084", "Cu 0.000 -2.929 -2.084", "Cu 0.000 2.929 2.084", "Cu -2.537 1.465 -2.084", "Cu 0.000 0.000 -4.150", "Cu 0.000 0.000 4.150", "Cu 3.793 2.190 0.000", "Cu 0.000 4.379 0.000", "Cu 3.793 -2.190 0.000", "Cu -1.265 3.652 -2.074", "Cu -2.531 2.921 2.074", "Cu 2.531 -2.921 -2.074", "Cu 1.265 -3.652 2.074"], "at_the_reference": ["Ge 0.000 0.000 0.000", "Cu 1.274 2.207 0.000", "Cu 2.549 0.000 0.000", "Cu -1.274 -2.207 0.000", "Cu 1.274 -2.207 0.000", "Cu -2.549 0.000 0.000", "Cu -1.274 2.207 0.000", "Cu 1.276 0.736 -2.090", "Cu -1.275 -0.736 2.091", "Cu 1.275 -0.736 2.091", "Cu 0.000 -1.473 -2.090", "Cu 0.000 1.473 2.091", "Cu -1.276 0.736 -2.090", "Cu 2.537 1.465 2.083", "Cu -2.537 -1.465 -2.083", "Cu 0.000 -2.929 2.083", "Cu 2.537 -1.465 -2.083", "Cu -2.537 1.465 2.083", "Cu 0.000 2.929 -2.083", "Cu 3.793 2.190 0.000", "Cu 0.000 -4.379 0.000", "Cu -3.793 2.190 0.000", "Cu 2.530 -2.921 2.072", "Cu 1.265 -3.652 -2.072", "Cu -1.265 3.652 2.072", "Cu -2.530 2.921 -2.072", "Cu 1.264 0.730 4.146", "Cu -1.264 -0.730 -4.146", "Cu 0.000 -1.459 4.146", "Cu 1.264 -0.730 -4.146"]}, "run_times": ["r²SCAN relaxation of the perfect crystal, in the DFT code (1 atoms): 12 s on 8 vCPUs (AMD EPYC).", "r²SCAN relaxation of a fault, with single points of it and of the perfect crystal, in the DFT code (13 atoms): 270 s on 16 vCPUs (AMD EPYC).", "a search of a guest's sites and forms on the learned potential PET-MAD (156 atoms): 74 s on 16 vCPUs (AMD EPYC).", "r²SCAN runs of the wide cell without a guest, in the DFT code, 2 runs (156 atoms): 92 to 492 s each on 16 vCPUs (AMD EPYC, Intel Xeon).", "r²SCAN relaxation and single point of a guest at one site, in the DFT code, 5 runs (156 atoms): 1,372 to 2,071 s each on 16 vCPUs (AMD EPYC, Intel Xeon, Intel Xeon 6975P-C).", "PBEsol search for the perfect crystal's volume, in the DFT code (1 atoms): 4 s on 8 vCPUs (AMD EPYC).", "PBEsol single points on r²SCAN's structures, in the DFT code, 3 runs (156 atoms): 401 to 1,875 s each on 16 vCPUs (AMD EPYC, AMD EPYC 9755, Intel Xeon).", "RPBE search for the perfect crystal's volume, in the DFT code (1 atoms): 6 s on 8 vCPUs (AMD EPYC).", "RPBE single points on r²SCAN's structures, in the DFT code, 3 runs (156 atoms): 330 to 651 s each on 16 vCPUs (AMD EPYC, AMD EPYC 9755, Intel Xeon)."]}